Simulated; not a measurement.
{"conductor": "Ta (bcc)", "space_group": "Im-3m (229)", "shape": "a free-standing (110) film", "atoms_in_the_bare_cut's_repeat": "Ta5", "cover_on_the_upper_face": "N", "nominal_thickness_nm_at_r²SCAN's_lattice": 1.17, "series": ["The (110) films of Ta (bcc), with N on the upper face", "Covers on the 1.17 nm (110) film of Ta (bcc)"], "about": "The ballistic conductance counts the channels that are open along the current, with the atoms at rest. It's the most that this perfect periodic structure could pass, with ideal contacts, and isn't a resistivity: a real line conducts far less once it's longer than a mean free path, and roughness can scatter its surface's states most.", "method": "Plane-wave PAW DFT in VASP, in r²SCAN, PBEsol, RPBE and PBEsol+SOC, at 450 eV, with the datasets N and Ta_pv, about 13 Å of vacuum and no dipole correction. The structure is r²SCAN's, and in PBEsol and RPBE it's scaled evenly to that method's own bulk volume, without being relaxed again. PBEsol+SOC adds spin–orbit coupling to PBEsol's converged potential, without further self-consistency. The self-consistent run, which gives the work function, has a Gaussian smearing of 0.06 eV, and k-points that span 60 Å or more. In its fixed potential we took the bands and their slopes at 140 k-points in r²SCAN. Our own script then continued each level linearly across its cell of that mesh, found the chemical potential at 300 K, and averaged the number of open channels over the electrons' energies. The bulk's values are calculated likewise, along the same direction. The nominal thickness is that of a layer that holds the conductor's atoms at the bulk's mean volume for an atom. The adsorption energy is over the bare film and half of a molecule of N2, at 0 K and with no zero-point energy, so a negative one binds. 1 fΩ m² is 10⁻¹⁵ Ω m², and one quantum is 77.5 µS.", "structure_found_by": "It's a flat cut through the crystal. It keeps r²SCAN's bulk lattice along its plane, in the shortest repeat. PBEsol relaxed all its atoms, both as cut and from a shaken start with no symmetry. The shaken one ended no lower, to within 4 meV, so r²SCAN then relaxed the other. Longer repeats and other packings weren't searched, so it needn't be the lowest form, and a real film might reconstruct or break up. One N atom in each 2 of those repeats was then set on the upper face at 6 places in turn, and the whole film was shaken and relaxed in PBEsol. Those ended up to 0.00 eV apart, and r²SCAN relaxed the lowest, in any symmetry that it nearly had and that cost it no energy. Other coverages, other orders and starts beneath the face weren't tried. The cover has one atom in every 2 repeats of the bare film, or 6.5 per nm². It's perfectly ordered, so it changes the bands but scatters nothing. Its atoms lie 3.3 Å apart, in rows that are 4.7 Å apart and run at 55° to [1-1-1] and 0° to [001]. r²SCAN's relaxation has 0.1 eV of smearing, and k-points that span 40 Å or more. With those it also tried a start with parallel moments and one with mixed signs. No moment of 0.1 μB stayed that lowers the cell by 3 meV, so the final runs start with no spin.", "tests": "Our sums gave free electrons' exact conductance within 1% in one, two and three dimensions, but they can miscount at a node or a small gap, usually upwards, unless the mesh there is very fine. Several metals' bulk conductances are within about 1% of those that a second code, our DFT code, gave by another method, and CoSi's and CuAl2's within 3%. A finer mesh moved most tested bulks' by at most about 1%. In seven films, of Cu, Ru, Mo, NiAl, MoP, CoSi and NbAs, a cutoff of 600 eV, 5 Å more vacuum, denser k-points or a finer mesh for the bands moved r²SCAN's conductance by at most 1.1%, its excess energy by 0.4% and its work function by 0.03 eV (0.7%). ", "lab_check": "The conductance hasn't been checked against measurements. The work functions missed our check, on 24 clean faces of ten elements, in films of 1.5 nm or more, against Derry, Kern and Worth's recommended values (as arXiv:1902.07811 quotes them). On average r²SCAN's were 0.28 eV (5.9%) off, PBEsol's 0.20 eV (4.2%) and RPBE's 0.41 eV (8.7%), mostly too low, where our mark was 5%. Their changes between faces were 38 to 43% off, against a mark of 35%, though about 89% had the right sign.", "results": {"r²SCAN": {"ballistic_conductance_along": {"[1-1-1]": {"in_quanta_of_2e2_over_h_per_nm_of_width": 14.7, "per_area_of_the_cross_section_per_fOhm_m2": 0.971, "the_bulk's_per_fOhm_m2": 1.71, "over_the_bulk's": 0.57, "over_the_bare_film's": 0.79, "quanta_with_the_chemical_potential_shifted_by_eV": {"-0.2": 16.0, "-0.1": 15.3, "+0.1": 14.6, "+0.2": 14.7}, "conductivity_over_the_bulk's_if_all_states_had_one_lifetime": 0.337}, "[001]": {"in_quanta_of_2e2_over_h_per_nm_of_width": 20.4, "per_area_of_the_cross_section_per_fOhm_m2": 1.35, "the_bulk's_per_fOhm_m2": 1.76, "over_the_bulk's": 0.765, "over_the_bare_film's": 0.873, "quanta_with_the_chemical_potential_shifted_by_eV": {"-0.2": 21.7, "-0.1": 21.2, "+0.1": 19.2, "+0.2": 18.6}, "conductivity_over_the_bulk's_if_all_states_had_one_lifetime": 0.617}}, "density_of_states_at_the_chemical_potential_per_eV_and_atom_of_the_conductor": 1.14, "the_bulk's_density_of_states": 1.22, "mean_of_the_two_faces'_work_functions_eV": 4.74, "adsorption_energy_eV_per_atom": -2.41}, "PBEsol": {"lengths_scaled_by": 0.992, "ballistic_conductance_along": {"[1-1-1]": {"in_quanta_of_2e2_over_h_per_nm_of_width": 15.4, "per_area_of_the_cross_section_per_fOhm_m2": 1.03, "the_bulk's_per_fOhm_m2": 1.8, "over_the_bulk's": 0.571, "over_the_bare_film's": 0.771, "quanta_with_the_chemical_potential_shifted_by_eV": {"-0.2": 16.1, "-0.1": 15.7, "+0.1": 15.0, "+0.2": 14.7}, "conductivity_over_the_bulk's_if_all_states_had_one_lifetime": 0.331}, "[001]": {"in_quanta_of_2e2_over_h_per_nm_of_width": 21.2, "per_area_of_the_cross_section_per_fOhm_m2": 1.42, "the_bulk's_per_fOhm_m2": 1.85, "over_the_bulk's": 0.766, "over_the_bare_film's": 0.846, "quanta_with_the_chemical_potential_shifted_by_eV": {"-0.2": 22.5, "-0.1": 22.2, "+0.1": 19.6, "+0.2": 19.1}, "conductivity_over_the_bulk's_if_all_states_had_one_lifetime": 0.591}}, "density_of_states_at_the_chemical_potential_per_eV_and_atom_of_the_conductor": 1.23, "the_bulk's_density_of_states": 1.26, "mean_of_the_two_faces'_work_functions_eV": 4.76, "adsorption_energy_eV_per_atom": -2.24}, "RPBE": {"lengths_scaled_by": 1.0092, "ballistic_conductance_along": {"[1-1-1]": {"in_quanta_of_2e2_over_h_per_nm_of_width": 14.6, "per_area_of_the_cross_section_per_fOhm_m2": 0.961, "the_bulk's_per_fOhm_m2": 1.69, "over_the_bulk's": 0.569, "over_the_bare_film's": 0.786, "quanta_with_the_chemical_potential_shifted_by_eV": {"-0.2": 15.9, "-0.1": 15.3, "+0.1": 14.6, "+0.2": 14.5}, "conductivity_over_the_bulk's_if_all_states_had_one_lifetime": 0.334}, "[001]": {"in_quanta_of_2e2_over_h_per_nm_of_width": 20.3, "per_area_of_the_cross_section_per_fOhm_m2": 1.34, "the_bulk's_per_fOhm_m2": 1.74, "over_the_bulk's": 0.767, "over_the_bare_film's": 0.874, "quanta_with_the_chemical_potential_shifted_by_eV": {"-0.2": 21.6, "-0.1": 21.4, "+0.1": 19.0, "+0.2": 18.4}, "conductivity_over_the_bulk's_if_all_states_had_one_lifetime": 0.607}}, "density_of_states_at_the_chemical_potential_per_eV_and_atom_of_the_conductor": 1.27, "the_bulk's_density_of_states": 1.33, "mean_of_the_two_faces'_work_functions_eV": 4.55, "adsorption_energy_eV_per_atom": -1.84}, "PBEsol+SOC": {"lengths_scaled_by": 0.992, "ballistic_conductance_along": {"[1-1-1]": {"in_quanta_of_2e2_over_h_per_nm_of_width": 15.2, "per_area_of_the_cross_section_per_fOhm_m2": 1.02, "the_bulk's_per_fOhm_m2": 1.81, "over_the_bulk's": 0.56, "over_the_bare_film's": 0.765, "quanta_with_the_chemical_potential_shifted_by_eV": {"-0.2": 15.8, "-0.1": 15.6, "+0.1": 14.5, "+0.2": 14.0}, "conductivity_over_the_bulk's_if_all_states_had_one_lifetime": 0.321}, "[001]": {"in_quanta_of_2e2_over_h_per_nm_of_width": 21.2, "per_area_of_the_cross_section_per_fOhm_m2": 1.42, "the_bulk's_per_fOhm_m2": 1.86, "over_the_bulk's": 0.761, "over_the_bare_film's": 0.841, "quanta_with_the_chemical_potential_shifted_by_eV": {"-0.2": 22.0, "-0.1": 22.1, "+0.1": 19.5, "+0.2": 18.4}, "conductivity_over_the_bulk's_if_all_states_had_one_lifetime": 0.577}}, "density_of_states_at_the_chemical_potential_per_eV_and_atom_of_the_conductor": 1.28, "the_bulk's_density_of_states": 1.3}}, "agreement_on_the_conductance_per_area": {"[1-1-1]": {"range_across_methods_as_percent_of_their_mean": 7, "it_is": "below the bulk's in every method"}, "[001]": {"range_across_methods_as_percent_of_their_mean": 6, "it_is": "below the bulk's in every method"}}, "inside_the_film": {"about": "In r²SCAN. The shares of the conductance along [1-1-1] weigh each state by its projections on the atoms' spheres, which favour d orbitals.", "layers": 5, "spacings_of_the_top_layers_in_the_bulk_and_here_A": [[2.34, 2.361], [2.34, 2.318], [2.34, 2.346]], "the_cover": {"atoms_per_nm2": 6.5, "height_over_the_conductor's_highest_atom_A": 0.8, "bonds_within_1.25_times_its_shortest_A": {"Ta": [1.98, 1.98, 2.1]}, "percent_of_the_conductance": 1.4}, "percent_of_the_conductance_by_layer_from_the_top": [["Ta2", 15.7], ["Ta2", 17.8], ["Ta2", 20.1], ["Ta2", 19.9], ["Ta2", 24.9]]}, "structure_in_r²SCAN": {"repeat_A": [[1.9103, 2.7016, 0.0], [-3.8206, 2.7016, 0.0]], "currents'_directions": {"[1-1-1]": [1.0, 0.0, 0.0], "[001]": [0.577, 0.816, 0.0]}, "atoms_A": [["Ta", 0.018, -0.002, 7.609], ["Ta", 0.981, 1.344, 9.842], ["Ta", 0.043, -0.019, 12.168], ["Ta", 0.997, 1.332, 14.395], ["Ta", -0.045, 0.043, 16.763], ["Ta", -0.932, 2.697, 7.607], ["Ta", 0.027, 4.045, 9.835], ["Ta", -0.915, 2.685, 12.201], ["Ta", 0.03, 4.043, 14.609], ["Ta", -1.012, 2.753, 16.963], ["N", 0.572, 1.633, 17.764]]}, "run_times": ["r²SCAN relaxation of a bulk crystal, in VASP, 2 runs (1 atoms): 11 to 31 s each on 16 vCPUs (AMD EPYC, Intel Xeon).", "r²SCAN bands of a bulk crystal, in VASP (1 atoms): 319 s on 16 vCPUs (Intel Xeon).", "PBEsol relaxation of a bulk crystal, in VASP, 2 runs (1 atoms): 5 to 12 s each on 16 vCPUs (AMD EPYC, Intel Xeon).", "PBEsol bands of a bulk crystal, in VASP (1 atoms): 77 s on 16 vCPUs (AMD EPYC).", "RPBE relaxation of a bulk crystal, in VASP, 2 runs (1 atoms): 8 to 14 s each on 16 vCPUs (AMD EPYC).", "RPBE bands of a bulk crystal, in VASP (1 atoms): 88 s on 16 vCPUs (AMD EPYC).", "PBEsol bands with spin–orbit coupling of a bulk crystal, in VASP (1 atoms): 309 s on 16 vCPUs (Intel Xeon).", "PBEsol relaxation of a film, in VASP, 9 runs (5 to 11 atoms): 63 to 2,307 s each on 16 vCPUs (AMD EPYC, Intel Xeon).", "r²SCAN relaxation of a film, in VASP, 2 runs (5 to 11 atoms): 324 to 791 s each on 16 vCPUs (AMD EPYC).", "r²SCAN single point of a film, in VASP, 5 runs (5 to 11 atoms): 133 to 1,917 s each on 16 vCPUs (AMD EPYC, Intel Xeon).", "r²SCAN bands of a film, in VASP, 2 runs (5 to 11 atoms): 869 to 1,191 s each on 16 vCPUs (Intel Xeon).", "r²SCAN single point of a bulk crystal, in VASP (1 atoms): 79 s on 16 vCPUs (AMD EPYC).", "PBEsol bands of a film, in VASP, 2 runs (5 to 11 atoms): 247 to 486 s each on 16 vCPUs (AMD EPYC).", "PBEsol single point of a bulk crystal, in VASP (1 atoms): 53 s on 16 vCPUs (AMD EPYC).", "RPBE bands of a film, in VASP, 2 runs (5 to 11 atoms): 304 to 829 s each on 16 vCPUs (AMD EPYC).", "RPBE single point of a bulk crystal, in VASP (1 atoms): 39 s on 16 vCPUs (AMD EPYC).", "PBEsol bands with spin–orbit coupling of a film, in VASP, 2 runs (5 to 11 atoms): 875 to 2,313 s each on 16 vCPUs (AMD EPYC).", "PBEsol relaxation of a film, in VASP, which ended unfinished, 2 runs (11 atoms): 2,065 to 3,729 s each on 16 vCPUs (AMD EPYC).", "r²SCAN relaxation of a molecule, in VASP, 2 runs (2 atoms): 21 to 35 s each on 16 vCPUs (AMD EPYC).", "r²SCAN single point of a molecule, in VASP (2 atoms): 20 s on 16 vCPUs (AMD EPYC).", "PBEsol single point of a film, in VASP (5 atoms): 92 s on 16 vCPUs (AMD EPYC).", "PBEsol relaxation of a molecule, in VASP, 2 runs (2 atoms): 8 to 25 s each on 16 vCPUs (AMD EPYC, Intel Xeon).", "PBEsol single point of a molecule, in VASP (2 atoms): 11 s on 16 vCPUs (AMD EPYC).", "RPBE single point of a film, in VASP (5 atoms): 98 s on 16 vCPUs (AMD EPYC).", "RPBE relaxation of a molecule, in VASP, 2 runs (2 atoms): 7 to 18 s each on 16 vCPUs (AMD EPYC, Intel Xeon).", "RPBE single point of a molecule, in VASP (2 atoms): 19 s on 16 vCPUs (AMD EPYC)."]}